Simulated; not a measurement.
{"formula": "La2FeCo3Si4", "space_group": "P-4m2", "property": "altermagnetism and spin splitting", "method": {"name": "r²SCAN", "program": "dft", "known_error": "Its classing of a given order agreed with a second analysis for all 137 antiferromagnets in our tests, so it is as sure as the calculated order and structure."}, "notes": ["The remaining notes are on the crystal's structure and ground state.", "r²SCAN puts the magnetic metals Cr, Fe and Co too low in energy beside many of their compounds, so one that has been made can seem unstable, most of all where that element is among its competing phases.", "r²SCAN can give a metal moments that are too large, or that the real one lacks, and can choose the wrong order."], "caution": "The crystal's structure or ground state is in some doubt; see the notes after the results.", "values": {"is_altermagnet": false, "largest_spin_moment_within_a_sphere_μB": 1.96}, "structure": {"cell": {"a": 4.047, "c": 10.016}, "sites": [["La", "2g", 0, 0.5, 0.2526], ["Fe", "1a", 0, 0, 0], ["Co", "1b", 0.5, 0.5, 0], ["Co", "1c", 0.5, 0.5, 0.5], ["Co", "1d", 0, 0, 0.5], ["Si", "2g", 0, 0.5, 0.6082], ["Si", "2g", 0, 0.5, 0.888]], "relaxed_in": "r²SCAN", "starting_structure": "a guess, made by putting other elements into another crystal's structure, and relaxing or resizing it with learned potentials"}, "ground_state": {"method": "r²SCAN", "program": "dft", "energy_above_hull_meV_per_atom": 18, "magnetic_order": "antiferromagnetic", "kind_of_order_is_decided_in_this_method": false}, "notes_on_the_results": {"notes": ["In the calculated order, spins are opposed in half of the Co1–Fe pairs at 2.86 Å and in half of the Co2–Co3 pairs at 2.86 Å. An element's sites are numbered as they come in the structure. The real crystal's pattern can be another.", "It isn't an altermagnet, since a translation takes one spin's atoms to the other's, which makes the two spins' bands the same at every k-point. None of the orders that were searched is one.", "The remaining notes are on the crystal's structure and ground state.", "The magnetic order is undecided, since the lowest states are too close to rank with confidence.", "In its magnetic order, a distortion strains the crystal by up to 0.8%, which is averaged out in the structure that is given."]}}